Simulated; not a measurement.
{"material": "a (111) superlattice of perovskite CaTiO₃ and CaHfO₃, with 1 and 1 planes of cations in turn, stress-free", "wanted": "its permittivity, soft modes and gap, as a capacitor's dielectric", "series": ["a (111) superlattice of perovskite CaTiO₃ and another oxide, with 1 and 1 planes of cations in turn, stress-free: that oxide changes", "a (hkl) superlattice of perovskite CaTiO₃ and CaHfO₃, with 1 and 1 planes of cations in turn, stress-free: the layers' plane changes", "a (111) superlattice of perovskite CaTiO₃ and CaHfO₃, stress-free: the number of planes of each changes"], "method": "Plane-wave PAW DFT in VASP 6.6.1 (a patched build, r10), at 0 K and without spin, in a neutral periodic cell, Ca₈Ti₄Hf₄O₂₄. It has a cutoff of 600 eV, mostly the GW potentials, a correction for Pulay stress, and 8 k-points, moved a quarter of a step off Γ. The learned potential PET-MAD searched for distortions from 34 shaken starts, and PBEsol relaxed its lowest minimum. Each functional relaxed the atoms and the lattice itself, and went on downhill wherever a vibration at Γ was unstable, alone or with a strain, whose stiffness was taken from the learned potential. So only distortions with this cell's period were tried. Force constants are by central differences: along all 117 directions in PBEsol, and along the soft and polar ones (16 in r²SCAN+rVV10 and 16 in the LDA) in the others, with PBEsol's between the rest. Optical permittivities and Born charges are by perturbation theory, which VASP doesn't have for meta-GGAs. So each permittivity that is labelled r²SCAN+rVV10 has that functional's structure and forces, but PBEsol's optical part and Born charges on that structure. For fields of 1 MV/cm, the atoms are relaxed at fixed strain under the field's forces on their zero-field Born charges, with the symmetry that the field leaves. Gaps are on a finer mesh through Γ. A hybrid's is for the r²SCAN+rVV10 structure, as PBEsol's gap there plus the hybrid's change from it on a coarse mesh. The dielectric-dependent hybrid is PBE0 with its share of exact exchange set to 1 over PBEsol's mean optical permittivity there.", "definitions": "Permittivities are relative and at fixed strain, for one domain with classical ions at 0 K, and have no part from moving walls, hopping defects or carriers. a, b and c are the conventional axes of the ideal perovskite structure, as this cell deforms them. Where it shears them, values along a, b and c are along the three perpendicular directions that lie nearest to them. A mean is a third of the trace. A numerical range is for every force constant being 0.1 eV/Å² stiffer or softer, and a permittivity is given as over a value where a direction that carries a dipole is too flat to resolve. The permittivity between two fields is the change in electric displacement over the change in field, each applied to the relaxed cell. An axis's soft mode is the lowest transverse vibration that gives at least a tenth of the ions' permittivity along it, or else the one that gives most. Where several give about a tenth, a slight change in the forces can change which that is. A negative frequency is an imaginary one. A polar distortion is one that allows a polarisation which the ions on their ideal sites wouldn't, and may be only a dopant's off-centring. Shifts are from the nearest ideal sites, less the anions' mean shift. Their polarisation has no part from the electrons, and includes that of the atoms that move around a dopant or vacancy, which isn't ferroelectricity. Space groups hold within 0.012 Å, and coordinations are Hoppe's effective ones. A cell's framework is the bonds of the cations on Ti's sites, up to 1.3 times each one's mean length. The cell counts as its phase while it keeps most of the ideal framework's bonds, gains few others, and keeps roughly its shape, so it may be tilted, distorted, or rebuilt around a dopant.", "known_errors": ["Against measurements, where the first method is judged by marks that were set beforehand. In these checks alone, a cell with any polar distortion counts as having a 1/ε of 0, since none of the measured crystals is ferroelectric.", "1/ε of titanates and KTaO₃ at room temperature, in r²SCAN+rVV10, PBEsol and the LDA: 5 values are off by a mean 46%, 61% and 32%, or with signs −43%, −61% and −12% (mark 20%). That misses. Scored again afterwards, with each polar cell's own permittivity: 5 values are off by a mean 36%, 42% and 32%, or with signs −33%, −41% and −12%.", "1/ε of rutile, titanates and BaZrO₃ under 50 K, in r²SCAN+rVV10, PBEsol and the LDA: 6 values are off by a mean 32%, 49% and 31%, or with signs −27%, −49% and −2.7% (mark 20%). That misses.", "1/ε between undoped oxides or their axes, in r²SCAN+rVV10, PBEsol and the LDA: 20 changes are off by 23%, 24% and 26% of their mean size (mark 50%); the sign is right in 20, 20 and 20 of 20 (mark 80%). That passes. Scored again afterwards, with each polar cell's own permittivity: 20 changes are off by 24%, 26% and 26% of their mean size; the sign is right in 20, 19 and 20 of 20.", "Whether a crystal, alloy or strained film is ferroelectric when cold, in r²SCAN+rVV10, PBEsol and the LDA: it's right in 17, 15 and 17 of 19 (mark 80%). That passes.", "SrTiO₃'s permittivity between ±1 MV/cm at room temperature, from a fit that is probably extrapolated, and which of two directions in rutile a field lowers more, in r²SCAN+rVV10, PBEsol and the LDA: 1 value is off by 39%, 54% and 17%, or with signs 39%, 54% and 17% (mark 30%); the sign is right in 1, 1 and 1 of 1 (mark 100%). That misses.", "Undoped oxides' soft modes at room temperature, in r²SCAN+rVV10, PBEsol and the LDA: 11 values are off by a mean 17%, 27% and 15%, or with signs −14%, −27% and −9% (mark 15%). That misses.", "Undoped oxides' lattice constants at room temperature, in r²SCAN+rVV10, PBEsol and the LDA: 12 values are off by a mean 0.2%, 0.3% and 1.2%, or with signs −0.2%, −0.3% and −1.2% (mark 0.5%). That passes.", "Undoped oxides' optical permittivity, which for the first method is PBEsol's on its structure, in r²SCAN+rVV10, PBEsol and the LDA: 7 values are off by a mean 15%, 16% and 15%, or with signs 15%, 16% and 15% (mark 10%). That misses.", "Undoped oxides' gaps, mostly optical ones, in HSE06, the dielectric-dependent hybrid, r²SCAN+rVV10, PBEsol and the LDA: 18 values are off by a mean 8%, 6%, 29%, 42% and 40%, or with signs −2.6%, 3.0%, −29%, −42% and −40% (mark 10%); 11 changes are off by 38%, 20%, 38%, 48% and 43% of their mean size (mark 50%); the sign is right in 10, 11, 10, 9 and 10 of 11 (mark 80%). That passes.", "No superlattice has a check against measurements.", "Undoped CaTiO₃'s permittivity in r²SCAN+rVV10 is about 290 to 590 along its axes, against a measured 170 at room temperature (quoted by Železný and others).", "A ferroelectric cell's permittivity is that of one frozen domain. So a dopant or strain that makes it more polar can lower it here, and yet raise it at room temperature, by bringing the Curie point nearer. No such permittivity has a check against measurements.", "A finer k-mesh moved a soft mode's force constant by up to 0.1 eV/Å² in rutile, anatase and SrTiO₃, which is about 3% of a permittivity of 100, and 30% of one of 1,000. Equivalent axes can differ by as much. Four cases were repeated whole on finer meshes, which moved their gaps by under 1%.", "In the first 63 repeats in Quantum ESPRESSO, with other potentials, PBEsol's 1/ε differed by a median 3%. Soft crystals differed more: KTaO₃'s permittivity was about 330 here and 2,500 there, and BaO's 109 and 75.", "The learned potential slightly favours polar forms. Of the first 135 cells that were searched again from another seed, two ended lower, by 1 and 4 meV per formula unit. "], "static_permittivity_normal_to_the_layers": {"r²SCAN+rVV10": 44.8, "PBEsol": 51.2, "LDA": 44.0}, "static_permittivity_along_a_b_c": {"r²SCAN+rVV10": [42.5, 42.5, 48.9], "PBEsol": [47.5, 47.5, 56.6], "LDA": [41.0, 41.0, 48.5]}, "mean_static_permittivity": {"r²SCAN+rVV10": 44.7, "PBEsol": 50.6, "LDA": 43.5}, "optical_permittivity_along_a_b_c": {"PBEsol on the r²SCAN+rVV10 structure": [5.25, 5.25, 5.2], "PBEsol": [5.25, 5.25, 5.2], "LDA": [5.28, 5.28, 5.22]}, "normal to the layers": {"static_permittivity's_numerical_range": {"r²SCAN+rVV10": [43.7, 46.1], "PBEsol": [49.6, 52.9], "LDA": [42.9, 45.2]}, "permittivity_between_fields_of_±1_MV_per_cm": {"r²SCAN+rVV10": 44.6, "PBEsol": 50.8, "LDA": 43.8}, "polarisation_gained_in_each_field_uC_per_cm2": {"r²SCAN+rVV10": [3.86, 3.86], "PBEsol": [4.41, 4.41], "LDA": [3.79, 3.79]}, "energy_stored_in_each_field_J_per_cm3": {"r²SCAN+rVV10": [1.92, 1.92], "PBEsol": [2.19, 2.19], "LDA": [1.89, 1.89]}}, "soft_mode_along_a_b_c_per_cm": {"r²SCAN+rVV10": [188, 188, 154], "PBEsol": [178, 178, 136], "LDA": [188, 188, 151]}, "its_share_of_the_ions'_permittivity": {"r²SCAN+rVV10": [0.11, 0.11, 0.38], "PBEsol": [0.2, 0.2, 0.13], "LDA": [0.21, 0.21, 0.31]}, "the_cell's_lowest_and_highest_optical_vibration_per_cm": {"PBEsol": [82, 793]}, "gap_eV": {"r²SCAN+rVV10": 3.49, "PBEsol": 3.04, "LDA": 3.04, "HSE06": 4.68, "dielectric-dependent hybrid": 4.87}, "dielectric-dependent_hybrid's_share_of_exact_exchange": 0.191, "space_group": {"r²SCAN+rVV10": "P2_1/c", "PBEsol": "P2_1/c", "LDA": "P2_1/c"}, "a_b_c_A": {"r²SCAN+rVV10": [3.899, 3.899, 3.887], "PBEsol": [3.896, 3.896, 3.883], "LDA": [3.86, 3.86, 3.845]}, "angles_deg": {"r²SCAN+rVV10": [89.9, 89.9, 91.5], "PBEsol": [89.8, 89.8, 91.6], "LDA": [89.8, 89.8, 91.7]}, "volume_per_formula_unit_A3": {"r²SCAN+rVV10": 59.08, "PBEsol": 58.92, "LDA": 57.26}, "mean_polar_shift_of_Ti_along_a_b_c_A": {"r²SCAN+rVV10": [0.0, 0.0, 0.0], "PBEsol": [0.0, 0.0, 0.0], "LDA": [0.0, 0.0, 0.0]}, "mean_angle_at_the_anions_that_join_octahedra_deg": {"r²SCAN+rVV10": 149.8, "PBEsol": 149.4, "LDA": 148.6}, "what_explains_them_in_r²SCAN+rVV10": {"by_element": {"Ca": {"mean_bond_A": 2.452, "shortest_bond_A": 2.323, "coordination": 7.0, "largest_shift_A": 0.28, "mean_PBEsol_born_charge_along_a_b_c_e": [2.45, 2.45, 2.39]}, "Hf": {"mean_bond_A": 2.069, "shortest_bond_A": 2.067, "coordination": 6.0, "largest_shift_A": 0.0, "mean_PBEsol_born_charge_along_a_b_c_e": [6.17, 6.17, 6.15]}, "Ti": {"mean_bond_A": 1.964, "shortest_bond_A": 1.961, "coordination": 6.0, "largest_shift_A": 0.0, "mean_PBEsol_born_charge_along_a_b_c_e": [6.28, 6.28, 6.23]}, "O": {"largest_shift_A": 0.53, "mean_PBEsol_born_charge_along_a_b_c_e": [-2.89, -2.89, -2.86]}}, "framework's_bonds": {"ideal": 48, "lost": 0, "new": 0}, "valence_edge": {"over_the_mean_potential_at_the_oxygen_cores_eV": 121.66, "elements'_shares": {"O": 0.95}}, "conduction_edge": {"over_the_mean_potential_at_the_oxygen_cores_eV": 125.15, "elements'_shares": {"Ti": 0.78, "Hf": 0.14, "O": 0.06}}}, "changes": {"from": "perovskite CaTiO₃, stress-free", "1000 over the mean static permittivity": {"r²SCAN+rVV10": 20.4, "PBEsol": 19.6, "LDA": 17.8, "methods_agree_on_the_sign": "yes", "note": "In PBEsol this change is only an estimate, since a direction in the cell that it's compared with is too flat to resolve. With a force constant of 0.02 eV/Å² there, 1000 over that cell's permittivity is 0.2, but it could be from 0 to 0.9."}, "the gap, in eV": {"r²SCAN+rVV10": 0.65, "PBEsol": 0.61, "LDA": 0.62, "HSE06": 0.71, "dielectric-dependent hybrid": 1.01, "methods_agree_on_the_sign": "yes"}}, "r²SCAN+rVV10_structure": {"cell_A": [[7.797, -0.101, 0.01], [-0.101, 7.797, 0.01], [0.01, 0.01, 7.775]], "fractional_positions": {"Ca": "0.0301 0.9816 0.0001; 0.9699 0.0184 0.4999; 0.0184 0.4699 0.9999; 0.9816 0.5301 0.5001; 0.5184 0.9699 0.9999; 0.4816 0.0301 0.5001; 0.5301 0.4816 0.0001; 0.4699 0.5184 0.4999", "Hf": "0.2500 0.2500 0.2500; 0.2500 0.7500 0.7500; 0.7500 0.2500 0.7500; 0.7500 0.7500 0.2500", "Ti": "0.2500 0.2500 0.7500; 0.2500 0.7500 0.2500; 0.7500 0.2500 0.2500; 0.7500 0.7500 0.7500", "O": "0.2817 0.3107 0.9927; 0.9923 0.2033 0.2007; 0.2957 0.9940 0.2019; 0.2183 0.1893 0.5073; 0.0060 0.2043 0.7981; 0.2967 0.0077 0.7993; 0.1893 0.7183 0.0073; 0.0077 0.7967 0.2993; 0.2043 0.5060 0.2981; 0.3107 0.7817 0.4927; 0.9940 0.7957 0.7019; 0.2033 0.4923 0.7007; 0.6893 0.2183 0.0073; 0.5077 0.2967 0.2993; 0.7043 0.0060 0.2981; 0.8107 0.2817 0.4927; 0.4940 0.2957 0.7019; 0.7033 0.9923 0.7007; 0.7817 0.8107 0.9927; 0.4923 0.7033 0.2007; 0.7957 0.4940 0.2019; 0.7183 0.6893 0.5073; 0.5060 0.7043 0.7981; 0.7967 0.5077 0.7993"}}, "run_times": ["a search with the learned potential PET-MAD, 3 runs (20 to 40 atoms): 56 to 169 s each on 16 vCPUs (AMD EPYC, Intel Xeon).", "PBEsol relaxation in VASP, 2 runs (40 atoms): 209 to 471 s each on 32 vCPUs (AMD EPYC).", "PBEsol forces on displaced atoms in VASP, 3 runs (40 atoms): 963 to 1,138 s each on 32 vCPUs (Intel Xeon).", "r²SCAN+rVV10 relaxation in VASP (40 atoms): 640 s on 32 vCPUs (AMD EPYC).", "PBEsol permittivity and Born charges by perturbation theory in VASP, 2 runs (40 atoms): 1,149 to 1,555 s each on 32 vCPUs (AMD EPYC).", "r²SCAN+rVV10 forces on displaced atoms in VASP, 4 runs (40 atoms): 785 to 1,700 s each on 32 vCPUs (AMD EPYC, Intel Xeon).", "r²SCAN+rVV10 relaxation under constant forces in VASP (40 atoms): 1,057 s on 32 vCPUs (AMD EPYC).", "r²SCAN+rVV10 levels on a fine mesh in VASP (40 atoms): 756 s on 32 vCPUs (AMD EPYC).", "PBEsol relaxation under constant forces in VASP (40 atoms): 193 s on 32 vCPUs (Intel Xeon).", "PBEsol levels on a fine mesh in VASP, 2 runs (40 atoms): 660 to 876 s each on 32 vCPUs (Intel Xeon).", "LDA relaxation in VASP (40 atoms): 231 s on 32 vCPUs (Intel Xeon).", "LDA forces on displaced atoms in VASP, 2 runs (40 atoms): 226 to 1,098 s each on 32 vCPUs (AMD EPYC, Intel Xeon).", "LDA permittivity and Born charges by perturbation theory in VASP (40 atoms): 1,625 s on 32 vCPUs (Intel Xeon).", "LDA relaxation under constant forces in VASP (40 atoms): 280 s on 32 vCPUs (AMD EPYC).", "LDA levels on a fine mesh in VASP (40 atoms): 347 s on 32 vCPUs (Intel Xeon).", "HSE06 single point in VASP, 3 runs (20 to 40 atoms): 391 to 1,648 s each on 32 vCPUs (AMD EPYC).", "dielectric-dependent hybrid single point in VASP (40 atoms): 1,361 s on 32 vCPUs (AMD EPYC).", "PBEsol relaxation in VASP, 4 runs (20 atoms): 103 to 194 s each on 16 vCPUs (AMD EPYC, Intel Xeon).", "PBEsol forces on displaced atoms in VASP, 4 runs (20 atoms): 459 to 638 s each on 16 vCPUs (AMD EPYC, Intel Xeon).", "r²SCAN+rVV10 relaxation in VASP, 2 runs (20 atoms): 630 to 703 s each on 16 vCPUs (AMD EPYC).", "PBEsol permittivity and Born charges by perturbation theory in VASP, 2 runs (20 atoms): 519 to 872 s each on 16 vCPUs (AMD EPYC).", "r²SCAN+rVV10 forces on displaced atoms in VASP, 5 runs (20 atoms): 498 to 1,066 s each on 16 vCPUs (AMD EPYC, Intel Xeon).", "LDA relaxation in VASP, 2 runs (20 atoms): 141 to 231 s each on 16 vCPUs (AMD EPYC).", "LDA forces on displaced atoms in VASP, 4 runs (20 atoms): 151 to 623 s each on 16 vCPUs (AMD EPYC).", "PBEsol levels on a fine mesh in VASP, 2 runs (20 atoms): 107 to 204 s each on 16 vCPUs (AMD EPYC, Intel Xeon)."]}